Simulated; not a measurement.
{"formula": "ZnBeS2", "space_group": "I-42d", "property": "Pockels effect", "method": {"name": "r²SCAN perturbation theory for χ⁽²⁾, the Raman tensors, the Born charges and the vibrations at Γ, in a clamped cell at 0 K and at low optical frequency", "program": "The DFT code, with our own scripts for combining those by Veithen, Gonze and Ghosez's formula", "known_error": "In our tests on ten bulk crystals with gaps over 1.5 eV in r²SCAN, a main entry was typically 16% from the measured one and 0.6 to 1.3 times it, but three or four times off against films of AlN and GaN, and other entries were rougher."}, "notes": ["r is in Voigt's notation, with x, y and z along a, b and c. Symmetry gives the entries that aren't listed, and all change sign in the inverted crystal.", "Each largest value is over all polarisations of the light and directions of the field. The field's sense, which isn't given, is the one that makes r positive, and its parts' signs follow that.", "A field E changes the refractive index n by −n³rE/2.", "The remaining notes are on the crystal's structure and ground state.", "The gap in r²SCAN is typically 20 to 30% too narrow, by our tests."], "values": {"largest_r_pm_per_V": 0.97, "largest_n3r_pm_per_V": 11.7, "largest_n3r_over_the_permittivity_along_the_field_pm_per_V": 1.46, "of_the_largest_r": {"light_polarised": "at θ = 63° from z and φ = 45° from x", "field": "at θ = 40° from z and φ = 45° from x", "electrons_part_pm_per_V": 0.98, "ions_part_pm_per_V": -0.01, "clamped_permittivity_along_the_field": 8.01, "vibrations_that_give_most": [{"frequency_cm-1": 166, "part_pm_per_V": 0.35, "kinetic_energy": "43% on S, 43% on Zn and 14% on Be"}, {"frequency_cm-1": 338, "part_pm_per_V": -0.22, "kinetic_energy": "88% on S"}, {"frequency_cm-1": 535, "part_pm_per_V": -0.12, "kinetic_energy": "89% on Be and 11% on S"}]}, "r_pm_per_V": {"r63": -0.94, "r41": -0.77}, "electrons_parts_pm_per_V": {"r63": -0.86, "r41": -0.88}, "ions_parts_pm_per_V": {"r63": -0.08, "r41": 0.11}, "refractive_indices_for_light_polarised": {"across c": 2.298, "along c": 2.267}}, "structure": {"cell": {"a": 5.152, "c": 10.127}, "sites": [["Zn", "4a", 0, 0, 0], ["Be", "4b", 0, 0, 0.5], ["S", "8d", 0.284, 0.25, 0.125]], "relaxed_in": "r²SCAN", "starting_structure": "a calculated one from the Alexandria database"}, "ground_state": {"method": "r²SCAN", "program": "dft", "energy_above_hull_meV_per_atom": 13, "magnetic_order": "none"}, "notes_on_the_results": {"notes": ["The electrons' response keeps r²SCAN's own gap, which is about 3.6 eV on its k-mesh, though a mesh can miss the band edges. The cell is clamped, as above its acoustic resonances, so the part that a piezoelectric strain adds is left out.", "The product n³r is largest for about the same light and field as r.", "The ratio of n³r to the clamped permittivity along the field is largest for about the same light and field as r."]}, "run_times": {"this_property": ["r²SCAN DFPT Raman tensors and χ⁽²⁾ with their ground state (8 atoms, 3×3×3 k-mesh, 7×7×7 k-mesh for the density and further k-points of its own for the field's response): 30 s on 16 vCPUs (AMD EPYC).", "r²SCAN DFPT Γ-point phonons, permittivity and Born charges with their ground state (8 atoms, 75 k-points, further k-points of its own for the field's response): 38 s on 4 vCPUs (AMD EPYC).", "Together these used 11 vCPU-minutes."]}}